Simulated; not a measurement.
{"formula": "C12H11Cl3N3Ru", "space_group": "P-1", "property": "relaxed structure and formation energy", "method": {"name": "r²SCAN+rVV10", "program": "dft", "known_error": "On molecular and organic crystals with hydrogen in our tests, none with a Hubbard U, it put 14 formation energies 0.1 eV per atom below their measured enthalpies, and made volumes 5% too small, on average. Its competing phases and elements may have used any of our builds. Put on one zero, their energies agreed within 0.13 meV per atom in nine of ten, but about one magnetic run in fifty ended in another state."}, "notes": ["The hull is built from a list of measured and predicted phases of these elements, in the same method. Most of those were relaxed by a learned potential and then loosely by DFT, which in a few left the potential's cell as it was.", "In our tests the cohesive energies of 22 transition metals missed by 0.4 eV per atom on average, and a compound carries its elements' errors in proportion.", "The formation energy leaves out zero-point energy, which matters with so much hydrogen.", "The cohesive energy is relative to free atoms, and not to free molecules.", "An organic compound can lie far above the hull and still keep, since its bonds change only over high barriers.", "The groups are judged by their atoms' distances, and leave out bonds to metals.", "A label such as C1 counts that element's sites, in the structure's order.", "The formation energy is relative to hcp Ru, graphite, N₂ molecules, H₂ molecules and Cl₂ molecules.", "Our list of phases has no other structure of this formula, so none was compared.", "Without a U, the gap in r²SCAN+rVV10 of a compound with moments on an open d shell can be several times too narrow.", "The calculation leaves out spin–orbit coupling, which is strong on Ru, and can change or remove the moments, and with them the order and any gap.", "r²SCAN+rVV10 can choose the wrong magnetic order, or give one to a crystal that really has none."], "caution": "Some of these results are doubtful; see the notes after them.", "values": {"formation_energy_eV_per_atom": -0.156, "energy_above_hull_meV_per_atom": 242, "cohesive_energy_eV_per_atom": 4.93, "band_gap_eV": 0.72, "gap_is_direct": false, "least_direct_gap_eV": 0.73, "density_g_per_cm3": 1.96, "volume_Å3_per_atom": 11.41, "magnetic_order": "ferromagnetic", "kind_of_order_is_decided_in_this_method": false, "net_moment_μB_per_formula_unit": 1.0, "covalent_groups_of_non_metals_per_formula_unit": {"C10H8N2": 1, "C2H3N": 1}, "dimensions_of_bonding": 0, "is_polar": false, "nearest_neighbours_Å": {"C–H": 1.08, "C–N": 1.15, "Ru–N": 2.01, "Ru–Cl": 2.32}, "neighbours": {"Ru": "3 N (1 at 2.01, 1 at 2.04 and 1 at 2.05 Å) and 3 Cl (1 at 2.32, 1 at 2.37 and 1 at 2.38 Å) [RuN₃Cl₃ octahedron, angles 79 to 96°]", "C1, C5, C6, C9, C10 and C11": "1 H at 1.08 Å and 2 C at 1.38 to 1.39 Å (C–C–C 119°)", "C2 and C8": "1 N at 1.36 Å and 2 C at 1.39 to 1.45 Å", "C3": "1 N at 1.15 Å and 1 C at 1.44 Å (N–C–C 178°)", "C4 and C12": "1 H at 1.08 Å, 1 N at 1.34 Å and 1 C at 1.38 Å (N–C–C 122°)", "C7": "3 H at 1.09 Å and 1 C at 1.44 Å", "N1": "1 C at 1.15 Å and 1 Ru at 2.01 Å (C–N–Ru 172°)", "N2 and N3": "2 C at 1.34 to 1.36 Å (119 to 120° apart) and 1 Ru at 2.04 to 2.05 Å", "H1, H2, H3, H4, H5, H6, H7, H8, H9, H10 and H11": "1 C at 1.08 to 1.09 Å", "Cl1, Cl2 and Cl3": "1 Ru at 2.32 to 2.38 Å"}, "lowest_mixture_of_other_formulas": [{"formula": "NH4Cl", "space_group": "P-43m", "share_of_atoms": 0.525, "formation_energy_eV_per_atom": -0.706, "structure_is_from": "the Materials Project"}, {"formula": "C", "share_of_atoms": 0.4}, {"formula": "(NH4)2RuCl6", "space_group": "I4/mmm", "share_of_atoms": 0.035, "formation_energy_eV_per_atom": -0.763, "structure_is_from": "OQMD"}, {"formula": "Ru", "share_of_atoms": 0.031}, {"formula": "N2", "space_group": "P4_2/mnm", "share_of_atoms": 0.008, "formation_energy_eV_per_atom": -0.047, "structure_is_from": "the Materials Project"}], "energy_above_that_mixture_meV_per_atom": 242}, "structure": {"cell": {"a": 6.843, "b": 7.954, "c": 12.602, "alpha": 87.04, "beta": 88.87, "gamma": 88.97}, "sites": [["Ru", "2i", 0.1809, 0.362, 0.27], ["C", "2i", -0.0051, 0.8607, 0.1874], ["C", "2i", 0.0919, 0.7062, 0.1992], ["C", "2i", 0.1227, 0.8238, 0.575], ["C", "2i", 0.1467, 0.3925, 0.6793], ["C", "2i", 0.1771, 0.1124, 0.7558], ["C", "2i", 0.2487, 0.2407, 0.6876], ["C", "2i", 0.2692, 0.8902, 0.5016], ["C", "2i", 0.2799, 0.6683, 0.1493], ["C", "2i", 0.3506, 0.4131, 0.9196], ["C", "2i", 0.3799, 0.7815, 0.0812], ["C", "2i", 0.4341, 0.2606, 0.9548], ["C", "2i", 0.4587, 0.5225, 0.854], ["N", "2i", 0.0082, 0.7674, 0.6342], ["N", "2i", 0.0191, 0.5813, 0.2653], ["N", "2i", 0.3583, 0.5149, 0.1779], ["H", "2i", 0.0542, 0.9615, 0.1364], ["H", "2i", 0.1978, 0.4955, 0.6275], ["H", "2i", 0.2046, 0.45, 0.9445], ["H", "2i", 0.2542, -0.0074, 0.7652], ["H", "2i", 0.2417, 0.8503, 0.4217], ["H", "2i", 0.2669, 0.0276, 0.4993], ["H", "2i", 0.3116, 0.9007, 0.0576], ["H", "2i", 0.3837, 0.2273, 0.6424], ["H", "2i", 0.3541, 0.1777, 1.0102], ["H", "2i", 0.4121, 0.8414, 0.5272], ["H", "2i", 0.4015, 0.6448, 0.827], ["Cl", "2i", 0.0083, 0.2863, 0.1192], ["Cl", "2i", 0.334, 0.451, 0.4195], ["Cl", "2i", 0.3843, 0.1173, 0.2623]], "relaxed_in": "r²SCAN+rVV10", "before_relaxation": {"source": "a measured one from the Crystallography Open Database", "space_group": "P-1", "cell": {"a": 6.914, "b": 8.093, "c": 12.975, "alpha": 86.39, "beta": 87.64, "gamma": 88.38}, "sites": [["Ru", "2i", 0.1851, 0.3681, 0.2732], ["C", "2i", 0.0002, 0.8616, 0.1936], ["C", "2i", 0.0971, 0.7093, 0.2058], ["C", "2i", 0.1222, 0.816, 0.5747], ["C", "2i", 0.1464, 0.3894, 0.6793], ["C", "2i", 0.1735, 0.1121, 0.7532], ["C", "2i", 0.2465, 0.2393, 0.6886], ["C", "2i", 0.2728, 0.8813, 0.5036], ["C", "2i", 0.2859, 0.6712, 0.1541], ["C", "2i", 0.3506, 0.4146, 0.9194], ["C", "2i", 0.3873, 0.7827, 0.0892], ["C", "2i", 0.4315, 0.262, 0.9504], ["C", "2i", 0.4585, 0.5215, 0.855], ["N", "2i", 0.0078, 0.7605, 0.6295], ["N", "2i", 0.0227, 0.5847, 0.2678], ["N", "2i", 0.3616, 0.5183, 0.1806], ["H", "2i", 0.0524, 0.9456, 0.1497], ["H", "2i", 0.1967, 0.4745, 0.6356], ["H", "2i", 0.2257, 0.4444, 0.9417], ["H", "2i", 0.24, 0.0108, 0.7608], ["H", "2i", 0.2556, 0.8429, 0.4362], ["H", "2i", 0.2652, 0.0001, 0.5003], ["H", "2i", 0.3339, 0.8871, 0.0722], ["H", "2i", 0.3628, 0.2241, 0.6514], ["H", "2i", 0.3646, 0.1904, 0.9972], ["H", "2i", 0.3972, 0.8441, 0.5275], ["H", "2i", 0.4051, 0.6249, 0.8353], ["Cl", "2i", 0.0185, 0.2927, 0.1293], ["Cl", "2i", 0.3344, 0.4559, 0.416], ["Cl", "2i", 0.3868, 0.1268, 0.2674]]}}, "measured": ["Measured at 296 K: a = 6.914 Å, b = 8.093 Å, c = 12.975 Å, α = 86.39°, β = 87.64° and γ = 88.38° (Inorganic Chemistry, 2000; COD 4300109). The relaxed volume is 5.4% smaller. In the measured cell, the relaxed fractional coordinates put every atom but H within 0.17 Å of its measured place, and every H within 0.27 Å. A measured place of H is often rough, above all where it was found with X-rays, which hardly see H and put it too near the atom that it is bonded to. One C atom's nearest N in the measured crystal lies at 1.13 Å, and in the relaxed one those two lie 1.15 Å apart. Either the calculation or the measurement may be at fault, since published coordinates are often much less sure than the cell."], "notes_on_the_results": {"notes": ["DFT reaches this structure both by itself and after a learned potential has taken the relaxation's first steps. No distortion of lower symmetry was looked for, except any that an order of spins or orbitals brings, so the crystal may be unstable against one.", "The lowest orders that were compared lie within 1 meV per magnetic atom of each other, so in this method the crystal would order only below about 10 K, if at all, unless other pairs of spins couple more strongly.", "Its volume ends 5% smaller than in the measured structure from which it began. The calculation leaves out thermal and zero-point expansion.", "The strongest bonds, judged by their lengths, form separate RuC₁₂N₃H₁₁Cl₃ groups, and the shortest contact between those is H–H at 2.27 Å. Between atoms other than H it is C–C at 3.14 Å.", "The magnetic order is undecided, since the lowest states are too close to rank with confidence.", "The band gap is indirect, from a point near k = (0.13, 0.05, 0.14) to the zone-boundary point k = (0, 0, 0.5). At their nearest, the two edges' k-points lie 0.22 Å⁻¹ apart. Both edges of the gap belong to the minority spin. The least direct gap within one spin lies at a point near k = (0.12, 0.05, 0.23). Here k is in the reciprocal axes of the conventional cell."]}, "run_times": {"relaxation_and_ground_state": ["The learned potential PET-MAD, first guess at the structure, which DFT may not use (60 atoms): 26 s on 4 vCPUs (Intel Xeon).", "r²SCAN+rVV10 single point, 25 runs: from 8 s (60 atoms, 16 k-points, light settings) to 48 s (60 atoms, 64 k-points, spin-polarised) on 16 vCPUs, summing to 9.4 min.", "r²SCAN+rVV10 relaxation, 5 runs (spin-polarised): from 30 s (60 atoms, 32 k-points, 2 steps) to 2.0 min (60 atoms, 32 k-points, 13 steps) on 16 vCPUs, summing to 5.4 min.", "r²SCAN+rVV10 single point with band energies, 2 runs (60 atoms, 60 k-points, spin-polarised): 47 s (bands at 38 k-points) and 97 s (bands at 135 k-points) on 16 vCPUs (AMD EPYC).", "Together these used 4.6 vCPU-hours."]}}